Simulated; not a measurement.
{"formula": "La8CoAu2", "space_group": "C2/m", "property": "Mössbauer parameters", "of": {"nucleus": "197Au"}, "method": {"name": "r²SCAN", "program": "dft", "known_error": "Those of linear gold(I) were 11 to 38% too small, and those of square-planar gold(III) up to 1.9 mm/s off, most of all where the measured one is near zero. These runs use the DFT code's usual PAW data, as the ground state did."}, "notes": ["The hyperfine field rests on the calculated magnetic order, leaves out its orbital and dipolar parts, which can be as large, and isn't given as a value. It has hardly been tested at this nucleus, and may be several times off.", "Spin–orbit coupling is left out, which can move the gradients at and beside Au. In our tests it moved some heavy elements' by next to nothing, and Bi's in Bi₂Se₃ by over half.", "The gradients are those of the magnetic state, whose order, uneven filling of the orbitals or slight distortion can give a site a gradient or an asymmetry that the structure's symmetry forbids.", "The line was fitted to shifts from −1.47 to +2.45 mm/s, so one outside that range may be further off.", "The remaining notes are on the crystal's structure and ground state.", "r²SCAN puts the magnetic metals Cr, Fe and Co too low in energy beside many of their compounds, so one that has been made can seem unstable, most of all where that element is among its competing phases.", "r²SCAN can give a metal moments that are too large, or that the real one lacks, and can choose the wrong order."], "values": {"sites": {"Au": {"isomer_shift_mm_per_s": null, "quadrupole_splitting_mm_per_s": 2.13, "Vzz_1e21_V_per_m2": 19.3, "asymmetry": 0.5, "Vzz_axis": "at 17° to its shortest bond (to La)", "contact_hyperfine_field_T": null}}}, "structure": {"cell": {"a": 19.161, "b": 5.24, "c": 7.041, "beta": 109.35}, "sites": [["La", "4i", 0.0885, 0, 0.4603], ["La", "4i", 0.1675, 0, 1.0045], ["La", "4i", 0.2987, 0, 0.6654], ["La", "4i", 0.4788, 0, 0.1982], ["Co", "2a", 0, 0, 0], ["Au", "4i", 0.3294, 0, 0.2638]], "relaxed_in": "r²SCAN", "starting_structure": "a guess, made by putting other elements into a known structure and scaling its cell"}, "ground_state": {"method": "r²SCAN", "program": "dft", "energy_above_hull_meV_per_atom": 44, "magnetic_order": "antiferromagnetic"}, "notes_on_the_results": {"notes": ["The parameters are for atoms at rest. Velocities are for the γ ray of 77.3 keV. The splitting has the sign of eQVzz, for the ground level's tabulated quadrupole moment Q of +547 mb (Stone, IAEA, INDC(NDS)-0833, 2021).", "At Au the isomer shift comes out as +6.60 mm/s.", "At Au the calculation gives a contact hyperfine field of size 2.4 T.", "By Löwdin's projections in the DFT code, Au's d orbitals hold 9.51 electrons, and dxy + dx²−y² − (dxz + dyz)/2 − dz² is +0.01, with z along the axis of Vzz. These counts move charge from anions to cations, so they compare only between sites with like neighbours, and to about 0.03 electron. A positive imbalance makes Vzz more positive, but uneven p orbitals, which aren't counted, often outweigh it.", "The isomer shift is against a source in Pt, from the density at the nucleus by a straight line that is fitted to the measured shifts of 12 sites. It misses those by nearly a fifth of their range, so the shift isn't given as a value."]}, "run_times": {"this_property": ["r²SCAN single point with electric field gradients (22 atoms, 288 k-points, spin-polarised): 11 min on 16 vCPUs (Intel Xeon).", "r²SCAN single point with electric field gradients on a coarser k-mesh as a check (22 atoms, 140 k-points, spin-polarised): 4.5 min on 16 vCPUs (Intel Xeon).", "r²SCAN single point (22 atoms, 168 k-points, spin-polarised): 5.9 min on 16 vCPUs (Intel Xeon).", "Together these used 5.8 vCPU-hours."]}}